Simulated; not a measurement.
{"formula": "Hf2TiZn6", "space_group": "P6/mmm", "property": "electric field gradients and quadrupole couplings", "method": {"name": "r²SCAN", "program": "dft", "known_error": "In our tests on 74 crystals, none a known magnet or with a U, 83 quadrupole couplings lay typically 10% from the measured ones, but small ones can be far off, and in four salts with nearly degenerate d orbitals Fe's Mössbauer splittings were mostly 1.6 to 3 times too large."}, "notes": ["The gradients are for atoms at rest. Vzz is the tensor's principal value of largest size. A coupling is the size of eQVzz/h, for the isotope's tabulated quadrupole moment Q (Stone, IAEA, INDC(NDS)-0833, 2021).", "Spin–orbit coupling is left out, which can move the gradients at and beside Hf. In our tests it moved some heavy elements' by next to nothing, and Bi's in Bi₂Se₃ by over half.", "The gradients are those of the magnetic state, whose order, uneven filling of the orbitals or slight distortion can give a site a gradient or an asymmetry that the structure's symmetry forbids. Where it makes a site's atoms differ, the largest is given. An NQR line leaves out the hyperfine field of that order, which would split it.", "The remaining notes are on the crystal's structure and ground state.", "r²SCAN can give a metal moments that are too large, or that the real one lacks, and can choose the wrong order."], "caution": "Some of these results are doubtful; see the notes after them.", "values": {"sites": {"Hf": {"Vzz_1e21_V_per_m2": -32.0, "asymmetry": 0.01, "isotope": "177Hf", "quadrupole_coupling_size_MHz": 2609, "highest_NQR_line_MHz": 559}, "Ti": {"Vzz_1e21_V_per_m2": -5.24, "asymmetry": 0.01, "isotope": "49Ti", "quadrupole_coupling_size_MHz": 31.3, "highest_NQR_line_MHz": 6.71}, "Zn": {"Vzz_1e21_V_per_m2": 5.36, "asymmetry": 0.42, "Vzz_axis": "along c", "isotope": "67Zn", "quadrupole_coupling_size_MHz": 15.8, "highest_NQR_line_MHz": 4.59}}}, "structure": {"cell": {"a": 7.381, "c": 3.06}, "sites": [["Hf", "2c", "1/3", "2/3", 0], ["Ti", "1a", 0, 0, 0], ["Zn", "6k", 0.3303, 0, 0.5]], "relaxed_in": "r²SCAN", "starting_structure": "a calculated one from the Alexandria database"}, "ground_state": {"method": "r²SCAN", "program": "dft", "energy_above_hull_meV_per_atom": 40, "magnetic_order": "antiferromagnetic", "kind_of_order_is_decided_in_this_method": false}, "notes_on_the_results": {"notes": ["At Hf and Ti, a coarser mesh of k-points may change the gradient by up to a quarter, or by 0.04 × 10²¹ V/m² where it is small.", "The remaining notes are on the crystal's structure and ground state.", "The magnetic order is undecided, since the lowest states are too close to rank with confidence."]}, "run_times": {"this_property": ["r²SCAN single point with electric field gradients, 2 runs (36 atoms, spin-polarised): 3.2 min (84 k-points) and 4.8 min (216 k-points) on 16 vCPUs (AMD EPYC)."]}}